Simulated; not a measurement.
{"formula": "ScMgB4", "space_group": "P6/mmm", "property": "orbital make-up of the electronic states", "method": {"name": "r²SCAN, with Löwdin's projections of the states", "program": "our DFT code", "known_error": "In our tests on 61 crystals, our DFT code and VASP agreed within 0.05 eV on a centre and 1 point on a share nine times in ten, but another choice of orbitals often changes a share by 10 to 60% of itself, and typically moves a centre by 0.1 eV, or by 0.3 for an early metal's d and 0.7 for a metal's p."}, "notes": ["Our DFT code projects the states on free atoms' orbitals, made orthogonal by Löwdin's method, and our own script averages over energy, so counts and shares are approximate.", "A shell's centre is the mean energy of the middle 80% of its filled states, over all its element's atoms, and its marks are the means around their 10% and 90% points. Its count includes its share of the bonds, so a formally empty shell has one too.", "Energies are from the Fermi level, and states are counted down to −17 eV. A shell may have gaps between its marks, so its centre is a mean and needn't be a level. Weight in a distant band can pull a mark far out, and the centre too.", "Densities of states are of both spins, and are converged to about 5%, except beside narrow peaks and in dips. Those at the Fermi level are averaged over about 0.1 eV, so beside a steep edge they take in its tail.", "The rest of the states lies in shells that aren't named, such as most elements' outer s, or in no orbital, as between the atoms. Most metals' empty p shells aren't projected on, so their neighbours' counts and shares take in part of that weight.", "The d shell of Sc is wide enough to take in part of the neighbours' states, so its weight in the filled states and at the Fermi level can be too high."], "structure": {"cell": {"a": 3.113, "c": 7.024}, "sites": [["Sc", "1a", 0, 0, 0], ["Mg", "1b", 0, 0, 0.5], ["B", "4h", "1/3", "2/3", 0.2473]], "relaxed_in": "r²SCAN", "starting_structure": "a calculated one, made by putting other elements into a structure from the Materials Project or the Crystallography Open Database and relaxing it with the learned potential PET-OMat"}, "values": {"filled_shells": {"Sc 3d": {"electrons_per_atom": 1.8, "centre_eV": -2.93, "lower_mark_eV": -8.2, "upper_mark_eV": -0.5}, "B 2p": {"electrons_per_atom": 2.7, "centre_eV": -3.68, "lower_mark_eV": -8.4, "upper_mark_eV": -1.0}}, "states_at_the_fermi_level_per_eV_per_atom": 0.15, "mean_states_per_eV_per_atom_in_ranges_from_the_fermi_level": {"−1.5 to 0 eV": 0.3, "−0.3 to 0 eV": 0.17, "0 to 0.3 eV": 0.15, "0 to 1.5 eV": 0.16}, "shares_at_the_fermi_level_percent": {"B 2p": 60, "Sc 3d": 36, "the rest": 4}, "states_at_the_fermi_level_per_eV_per_atom_of_its_element": {"Sc 3d": 0.33, "B 2p": 0.14}}, "ground_state": {"method": "r²SCAN", "program": "our DFT code", "energy_above_hull_meV_per_atom": 6, "magnetic_order": "none"}, "notes_on_the_results": {"notes": ["Within 1.5 eV of the Fermi level the density of states, per eV and atom and averaged over about 0.1 eV, is highest (0.45) at the lower end of that range. Within 1.5 eV of the Fermi level it is lowest (0.14) at +0.40 eV."]}, "run_times": {"this_property": ["Our DFT code, r²SCAN single point with density of states (6 atoms, 845 k-points, 5,760-point k-mesh for the density of states): 9 s on 4 vCPUs (AMD EPYC)."]}}